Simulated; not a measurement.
{"formula": "Sr4Ru4O11", "space_group": "P1", "property": "relaxed structure and formation energy", "method": {"name": "r²SCAN", "program": "dft", "known_error": "On oxides and halides in our tests, it missed measured formation enthalpies by 0.07 eV per atom and volumes by 1% on average. Its competing phases and elements may have used any of our builds. Put on one zero, their energies agreed within 0.13 meV per atom in nine of ten, but about one magnetic run in fifty ended in another state."}, "notes": ["The hull is built from a list of measured and predicted phases of these elements, in the same method. Most of those were relaxed by a learned potential and then loosely by DFT, which in a few left the potential's cell as it was.", "In our tests the cohesive energies of 22 transition metals missed by 0.4 eV per atom on average, and a compound carries its elements' errors in proportion.", "The states at the Fermi level are averaged over about 0.1 eV.", "A label such as Sr1 counts that element's sites, in the structure's order.", "The formation energy is relative to fcc Sr (ferromagnetic in r²SCAN, unlike the real metal; the moments lower that metal by about 8 meV per Sr atom), hcp Ru and O₂ molecules.", "Without a U, r²SCAN can turn an insulating oxide or halide with moments into a metal.", "The calculation leaves out spin–orbit coupling, which is strong on Ru, and can change or remove the moments, and with them the order and any gap.", "r²SCAN can give a metal moments that are too large, or that the real one lacks, and can choose the wrong order."], "caution": "Some of these results are doubtful; see the notes after them.", "values": {"formation_energy_eV_per_atom": -1.958, "energy_above_hull_meV_per_atom": 98, "cohesive_energy_eV_per_atom": 5.31, "band_gap_eV": 0.0, "states_at_fermi_level_per_eV_per_atom": 0.18, "unenhanced_sommerfeld_coefficient_mJ_per_K2_per_mol_of_atoms": 0.42, "density_g_per_cm3": 6.37, "volume_Å3_per_atom": 12.78, "magnetic_order": "ferromagnetic", "kind_of_order_is_decided_in_this_method": true, "net_moment_μB_per_formula_unit": 8.0, "dimensions_of_bonding": 3, "is_polar": true, "nearest_neighbours_Å": {"Ru–O": 1.95, "Sr–O": 2.48}, "neighbours": {"Sr1, Sr2 and Sr3": "11 O at 2.48 to 3.16 Å", "Sr4": "10 O at 2.55 to 3.07 Å [1 more O at 3.17 Å]", "Ru1 and Ru4": "5 O at 1.95 to 2.13 Å [RuO₅ square pyramid]", "Ru2 and Ru3": "6 O at 1.96 to 2.03 Å [RuO₆ octahedron, angles 86 to 94°]", "O1, O3, O6, O7, O8 and O9": "2 Ru at 1.95 to 2.02 Å (162 to 163° apart) and 4 Sr (2 at 2.55 to 2.65 and 2 at 2.96 to 3.09 Å)", "O2 and O10": "2 Ru at 1.98 to 2.00 Å (160° apart) and 3 Sr at 2.48 to 2.78 Å", "O4, O5 and O11": "2 Ru at 1.95 to 2.13 Å (163 to 178° apart) and 4 Sr at 2.53 to 3.04 Å"}, "shortest_distances_of_other_pairs_Å": {"Sr–Ru": 3.31, "Sr–Sr": 3.73, "Ru–Ru": 3.78}, "lowest_mixture_of_other_formulas": [{"formula": "SrRuO3", "space_group": "Pnma", "share_of_atoms": 0.526, "formation_energy_eV_per_atom": -2.052, "structure_is_from": "the Materials Project"}, {"formula": "Sr4Ru3O10", "space_group": "Cmce", "share_of_atoms": 0.447, "formation_energy_eV_per_atom": -2.18, "structure_is_from": "the Materials Project"}, {"formula": "Ru", "share_of_atoms": 0.026}], "energy_above_that_mixture_meV_per_atom": 98}, "structure": {"cell": {"a": 5.564, "b": 5.57, "c": 7.833, "alpha": 90.31, "beta": 89.63, "gamma": 90.47}, "sites": [["Sr", "1a", 0, 0, 0], ["Sr", "1a", 0.0138, -0.0119, 0.498], ["Sr", "1a", 0.4761, 0.4753, 1.0025], ["Sr", "1a", 0.4897, 0.4635, 0.4961], ["Ru", "1a", -0.0152, 0.4887, 0.749], ["Ru", "1a", -0.0143, 0.4842, 0.249], ["Ru", "1a", 0.4969, 0.973, 0.2493], ["Ru", "1a", 0.5064, 0.9667, 0.7492], ["O", "1a", -0.0589, 0.456, 0.9945], ["O", "1a", 0.2116, 0.7582, 0.2155], ["O", "1a", 0.24, 0.736, 0.7885], ["O", "1a", 0.2686, 0.2562, 0.2507], ["O", "1a", 0.2418, 0.2404, 0.7477], ["O", "1a", 0.4692, 0.9271, 0.5036], ["O", "1a", 0.542, 0.0052, 0.9952], ["O", "1a", 0.7027, 0.69, 0.2473], ["O", "1a", 0.7473, 0.2226, 0.7098], ["O", "1a", 0.7705, 0.1983, 0.2827], ["O", "1a", 1.0118, 0.5334, 0.5034]], "relaxed_in": "r²SCAN", "before_relaxation": {"source": "a calculated one from the Open Quantum Materials Database", "space_group": "P1", "cell": {"a": 5.553, "b": 5.59, "c": 7.869, "alpha": 89.57, "beta": 89.75, "gamma": 89.96}, "sites": [["Sr", "1a", 0, 0, 0], ["Sr", "1a", 0.0526, 0.0028, 0.4969], ["Sr", "1a", 0.4844, 0.4893, 0.9925], ["Sr", "1a", 0.5395, 0.4789, 0.4867], ["Ru", "1a", 0.0105, 0.4997, 0.7436], ["Ru", "1a", 0.0124, 0.4953, 0.2446], ["Ru", "1a", 0.5203, 0.9871, 0.2448], ["Ru", "1a", 0.5233, 0.9866, 0.7441], ["O", "1a", 0.0046, 0.4447, 0.9929], ["O", "1a", 0.2322, 0.7763, 0.2158], ["O", "1a", 0.235, 0.7735, 0.7775], ["O", "1a", 0.3008, 0.2755, 0.2718], ["O", "1a", 0.3026, 0.2805, 0.7166], ["O", "1a", 0.5208, 0.9218, 0.4978], ["O", "1a", 0.5342, 0.0417, 0.9933], ["O", "1a", 0.7288, 0.704, 0.2053], ["O", "1a", 0.7978, 0.2123, 0.7148], ["O", "1a", 0.8026, 0.2049, 0.2778], ["O", "1a", 0.999, 0.5609, 0.4963]]}}, "notes_on_the_results": {"notes": ["DFT reaches this structure both by itself and after a learned potential has taken the relaxation's first steps. No distortion of lower symmetry was looked for, except any that an order of spins or orbitals brings, so the crystal may be unstable against one.", "The crystal's relaxation moved far from the starting structure.", "The crystal's structure is within 0.1 Å of space group C2.", "Through its 11 O, Sr1 shares faces with 6 Sr and 6 Ru, edges with 2 Ru, and corners with 10 Sr. Through their 11 O, Sr2 and Sr3 each share faces with 6 Sr and 6 Ru, edges with 2 Ru, and corners with 11 Sr. Through its 10 O, Sr4 shares faces with 6 Sr and 4 Ru, edges with 4 Ru, and corners with 10 Sr. Through their 5 O, Ru1 and Ru4 each share faces with 4 Sr, edges with 4 Sr, and corners with 5 Ru (Ru–O–Ru 162 to 178°). Through their 6 O, Ru2 and Ru3 each share faces with 7 Sr, an edge with 1 Sr, and corners with 6 Ru (Ru–O–Ru 160 to 168°).", "Another structure of this formula, one built by analogy with a form of Sr₄Fe₄O₁₁, in space group Cmmm, lies 8 meV per atom below the crystal. That structure has a formation energy of −1.966 eV per atom and 12.7 Å³ per atom, and is listed with 19 atoms in its primitive cell. On its own mesh of k-points, that structure's gap is zero in r²SCAN (a full calculation may find another magnetic order, and a gap that differs by about 1 eV).", "It has no gap, as the valence and conduction bands overlap, by at least 0.51 eV."]}, "run_times": {"relaxation_and_ground_state": ["The learned potential PET-MAD, first guess at the structure, which DFT may not use (19 atoms): 13 s on 4 vCPUs (Intel Xeon).", "r²SCAN single point, 44 runs: from 11 s (19 atoms, 36 k-points, spin-polarised) to 3.2 min (38 atoms, 200 k-points, spin-polarised) on 16 vCPUs, summing to 42 min.", "r²SCAN relaxation, 12 runs (spin-polarised): from 34 s (19 atoms, 64 k-points, 7 steps) to 6.4 min (38 atoms, 200 k-points, 5 steps) on 16 vCPUs (AMD EPYC), summing to 41 min.", "r²SCAN single point, 2 runs (spin-polarised, light settings): 1.9 min (38 atoms, 60 k-points) and 4.0 min (19 atoms, 108 k-points) on 16 vCPUs (AMD EPYC).", "r²SCAN relaxation, with its SCF unconverged (38 atoms, 100 k-points, spin-polarised): 16 min on 16 vCPUs (AMD EPYC).", "r²SCAN relaxation (38 atoms, 100 k-points, spin-polarised, 18 steps): 1.9 h on 32 vCPUs (AMD EPYC).", "r²SCAN single point (38 atoms, 16 k-points, spin-polarised): 35 s on 16 vCPUs (Intel Xeon).", "r²SCAN relaxation, 2 runs (38 atoms, 90 k-points, spin-polarised): 6.8 min (9 steps) and 8.1 min (8 steps) on 16 vCPUs (Intel Xeon).", "r²SCAN single point with band energies, 5 runs (19 atoms, 400 k-points, spin-polarised): from 69 s (bands at 23 k-points) to 2.6 min (bands at 454 k-points) on 16 vCPUs (AMD EPYC), summing to 9.0 min.", "Together these used 95 vCPU-hours."]}}